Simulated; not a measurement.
{"formula": "MgRhCuIn", "space_group": "Pmmm", "property": "optical response and colour of a metal", "method": {"name": "r²SCAN", "program": "dft", "known_error": "In our tests on 21 metals, its reflectance near 633 nm missed the measured one by 4 percentage points in the median, but by 19 to 28 in copper, TiN and AuAl₂, and in an earlier test by 38 in VN."}, "notes": ["The spectrum is that of independent particles, without local fields or spin–orbit coupling. The free electrons' damping isn't calculated, but taken as 0.1 eV. The transitions between bands are smeared by 0.1 eV, and their lifetimes, which would smooth peaks and dips, are left out.", "A reflectance is a flat surface's at normal incidence, and the colour is that of its mirror reflection in daylight. They and ε are means over polarisations. The film is free-standing and has that mean ε, and the sunlight is AM1.5G. The sphere is far smaller than the wavelength, and a value for a range is a mean over photon energy.", "r²SCAN puts the filled d bands of Cu too high, so any transitions from them begin too low, in a true metal by some tenths of an eV.", "The lowest plasmon is taken as the first energy at which ε₁ rises through zero with an ε₂ under 2, or under 5 if that zero is sharp. The strongest peak of energy loss can lie far higher. Over 8 eV ε₁ often grazes zero, so the plasmon can be many eV wide, and another zero could have counted. Its energy hasn't been tested against measurement."], "values": {"unscreened_plasma_energy_of_free_electrons_eV": 6.12, "least_unscreened_plasma_energy_over_polarisations_eV": 5.23, "polarisation_of_plasmon_and_onset": "along c", "lowest_plasmon_eV": 12.87, "interband_onset_eV": null, "reflectance_percent": {"450 nm": 44, "550 nm": 46, "633 nm": 51, "650 nm": 53}, "permittivity_at_633_nm": {"ε1": -0.89, "ε2": 8.2}, "interband_ε2": {"0.5 eV": 40, "0.75 eV": 32, "1 eV": 21, "1.25 eV": 12, "1.5 eV": 8.1, "2 eV": 8.1, "3 eV": 12, "5 eV": 7.2}, "plasmonic_quality_−ε1/ε2_at_633_nm": 0.11, "colour_CIELAB": {"L*": 74, "a*": 4, "b*": 3, "C*": 5}, "sunlight_absorbed_by_an_opaque_piece_percent": 37, "daylight_through_a_10_nm_film_percent": 38, "width_of_hyperbolic_range_eV": 0.0, "absorption_of_a_small_sphere_in_water_um2_per_um3": {"400 to 700 nm": 21, "700 to 1350 nm": 7.0}, "mean_interband_ε2_from_800_to_2500_nm": 21}, "structure": {"cell": {"a": 3.288, "b": 4.338, "c": 4.391}, "sites": [["Mg", "1a", 0, 0, 0], ["Rh", "1f", 0.5, 0.5, 0], ["Cu", "1d", 0.5, 0, 0.5], ["In", "1g", 0, 0.5, 0.5]], "relaxed_in": "r²SCAN", "starting_structure": "a calculated one from the Alexandria database"}, "ground_state": {"method": "r²SCAN", "program": "dft", "energy_above_hull_meV_per_atom": 60, "magnetic_order": "none"}, "notes_on_the_results": {"notes": ["The free electrons' plasma energy is 6.12 eV (5.2 along a, 6.5 along b and 6.6 along c). The plasmon is given for light polarised along c, where the crystal conducts best. That polarisation's ε₁ first rises through zero at 2.39 eV, but with an ε₂ of 8.4 that is too damped to count as a plasmon. The lowest zero that is sharp, or has little loss, is the plasmon at 12.87 eV.", "Up to 8 eV, the mean ε₂ of the transitions between bands has a local peak of 13 at 2.6 eV. For light polarised along c, the ε₂ of the transitions between bands is already over 1 at 0.3 eV, the lowest energy that is looked at, so no onset is given. A clear window, in which it stays under 1 just above the plasmon, is looked for only where the plasmon lies under 5 eV.", "At 633 nm, by axis, ε is 9.2 + 9.3i along a, −7.4 + 7.2i along b and −4.5 + 8.1i along c. Depending on the polarisation, it reflects 36% along a, 65% along b and 54% along c, a contrast of 29 points.", "The absorption of a small sphere of it in water has no strong, clear peak between 0.5 and 5 eV, but rises to 72 μm² per μm³ by 5 eV. The sphere's plasmon needs ε₁ near −3.5 and a small ε₂.", "From 2.61 eV to 3.75 eV, ε₁ is negative for one polarisation and positive for another, and that is the widest of several such stretches. But to count as hyperbolic it has to be larger in size than ε₂ in both, and no such range is 0.05 eV wide. Within that stretch it comes nearest at 2.92 eV, where ε is −2.2 + 15i along a, 0.16 + 11i along b and 2.3 + 10i along c."]}, "run_times": {"this_property": ["r²SCAN single point with independent-particle optics (4 atoms, 882 k-points, 441-point k-mesh for the optics, 56 bands, k·p interpolation between the k-points): 43 s on 4 vCPUs (Intel Xeon)."]}}